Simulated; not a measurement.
{"formula": "V2MnGe", "space_group": "Ama2", "property": "electric field gradients and quadrupole couplings", "method": {"name": "r²SCAN", "program": "dft", "known_error": "In our tests on 74 crystals, none a known magnet or with a U, 83 quadrupole couplings lay typically 10% from the measured ones, but small ones can be far off, and in four salts with nearly degenerate d orbitals Fe's Mössbauer splittings were mostly 1.6 to 3 times too large."}, "notes": ["The gradients are for atoms at rest. Vzz is the tensor's principal value of largest size. A coupling is the size of eQVzz/h, for the isotope's tabulated quadrupole moment Q (Stone, IAEA, INDC(NDS)-0833, 2021). A site's number counts its element's sites in the structure's order.", "The gradients are those of the magnetic state, whose order, uneven filling of the orbitals or slight distortion can give a site a gradient or an asymmetry that the structure's symmetry forbids. Where it makes a site's atoms differ, the largest is given. An NQR line leaves out the hyperfine field of that order, which would split it.", "The remaining notes are on the crystal's structure and ground state.", "r²SCAN can give a metal moments that are too large, or that the real one lacks, and can choose the wrong order."], "caution": "Some of these results are doubtful; see the notes after them.", "structure": {"cell": {"a": 4.693, "b": 6.672, "c": 6.641}, "sites": [["V", "4a", 0, 0, 0], ["V", "4b", 0.25, 0.122, 0.3741], ["Mn", "4b", 0.25, 0.3748, 0.1224], ["Ge", "4b", 0.25, 0.2477, 0.749]], "relaxed_in": "r²SCAN", "starting_structure": "a guess, made by putting other elements into another crystal's structure, and relaxing or resizing it with learned potentials"}, "values": {"sites": {"V1": {"Vzz_1e21_V_per_m2": -0.94, "asymmetry": 0.53, "Vzz_axis": "along c", "isotope": "51V", "quadrupole_coupling_size_MHz": 1.18, "highest_NQR_line_MHz": 0.245}, "V2": {"Vzz_1e21_V_per_m2": -0.55, "asymmetry": 0.0, "Vzz_axis": "at 87° to its shortest bond (to Mn)", "isotope": "51V", "quadrupole_coupling_size_MHz": 0.692, "highest_NQR_line_MHz": 0.148}, "Mn": {"Vzz_1e21_V_per_m2": 1.26, "asymmetry": 0.06, "isotope": "55Mn", "quadrupole_coupling_size_MHz": 10.0, "highest_NQR_line_MHz": 3.01}, "Ge": {"Vzz_1e21_V_per_m2": 2.71, "asymmetry": 0.88, "isotope": "73Ge", "quadrupole_coupling_size_MHz": 12.8, "highest_NQR_line_MHz": 2.0}}}, "ground_state": {"method": "r²SCAN", "program": "dft", "energy_above_hull_meV_per_atom": 14, "magnetic_order": "ferrimagnetic"}, "notes_on_the_results": {"notes": ["By Löwdin's projections, V1's d orbitals hold 4.09 electrons, and dxy + dx²−y² − (dxz + dyz)/2 − dz² is +0.04, with z along the axis of Vzz; V2's d orbitals hold 4.03 electrons, and dxy + dx²−y² − (dxz + dyz)/2 − dz² is −0.02, with z along the axis of Vzz. These counts move charge from anions to cations, so they compare only between sites with like neighbours, and to about 0.03 electron. A positive imbalance makes Vzz more positive, but uneven p orbitals, which aren't counted, often outweigh it.", "At Mn and Ge, a coarser mesh of k-points may change the gradient by up to a quarter, or by 0.04 × 10²¹ V/m² where it is small.", "Where the asymmetry is near 1, Vzz's sign and axis say little."]}, "run_times": {"this_property": ["r²SCAN single point with electric field gradients, 2 runs (8 atoms, spin-polarised): 99 s (1,764 k-points) and 3.4 min (3,718 k-points) on 16 vCPUs.", "r²SCAN single point (8 atoms, 864 k-points, spin-polarised): 74 s on 16 vCPUs (AMD EPYC).", "Together these used 1.7 vCPU-hours."]}}